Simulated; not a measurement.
{"formula": "C10H12CdN4O4", "space_group": "P-1", "property": "point defect", "of": {"defect": "O vacancy", "site": ["O", "2i", 0.133, 0.2934, 0.8931]}, "method": {"name": "HSE06 supercell at one k-point, with the atoms held where r²SCAN+rVV10 left them after a search in PBEsol, and corrected for its size", "program": "VASP 6.6.1, with our DFT code for the band gap and the permittivities, and pydefect 0.10.1 for the correction", "known_error": "Seven anion vacancies' levels were 0.5 eV from measured ones on average."}, "notes": ["Charges from +2 to −2 were calculated, in a supercell of 93 atoms whose images lie 9.7 Å apart. There, at one mean-value k-point, away from Γ, VASP relaxed twelve defect structures with PBEsol, and then, with r²SCAN+rVV10, the best at each charge that the defect held. A relaxation stops, often at its first step in the second functional, once it is predicted to gain under 4 meV more in the first or 8 meV in the second, and that gain is counted. One that runs out of steps may have up to 50 meV left. The size correction (after Kumagai and Oba) uses a static permittivity of 3.1 to 4.7 by axis. Of two sites it is on the one that is lowest at a charge of 0, by 0.21 eV in PBEsol. Its other charges were started only there, and on another site its levels may differ.", "Only the nearest neighbours are listed, so longer bonds may be left out.", "The remaining notes are on the crystal's structure and ground state.", "The gap in r²SCAN+rVV10 is typically 20 to 30% too narrow, by our tests."], "caution": "Some of these results are doubtful; see the notes after them.", "values": {"host_band_gap_eV": 4.93, "stable_charges": [2, 0, -1], "transition_levels": [{"charges": "+2/0", "above_valence_band_eV": 1.78, "below_conduction_band_eV": 3.15}, {"charges": "0/-1", "above_valence_band_eV": 4.38, "below_conduction_band_eV": 0.56}]}, "structure": {"cell": {"a": 5.011, "b": 6.731, "c": 10.36, "alpha": 74.21, "beta": 84.81, "gamma": 68.72}, "sites": [["Cd", "1a", 0, 0, 0], ["C", "2i", 0.0427, 0.0159, 0.4304], ["C", "2i", 0.0324, 0.0615, 0.669], ["C", "2i", 0.2157, 0.133, 0.3636], ["C", "2i", 0.3647, 0.319, 0.9058], ["C", "2i", 0.456, 0.4723, 0.7907], ["O", "2i", 0.133, 0.2934, 0.8931], ["O", "2i", 0.4786, 0.7725, 0.9891], ["N", "2i", 0.0842, 0.0047, 0.2141], ["N", "2i", 0.2334, 0.1225, 0.2355], ["H", "2i", 0.1632, 0.1607, 0.6626], ["H", "2i", 0.3289, 0.6403, 0.7959], ["H", "2i", 0.3246, 0.2211, 0.3983], ["H", "2i", 0.3483, 0.1813, 0.1542], ["H", "2i", 0.3183, 0.5534, 0.2013], ["H", "2i", 0.5922, 0.5469, 0.3049]], "relaxed_in": "r²SCAN+rVV10", "starting_structure": "a measured one from the Crystallography Open Database"}, "ground_state": {"method": "r²SCAN+rVV10", "program": "our DFT code", "energy_above_hull_meV_per_atom": 179, "magnetic_order": "none"}, "notes_on_the_results": {"notes": ["VASP then ran HSE06 on four of the defect's structures and on the perfect cell, with the atoms held. Those are the states that were stable in r²SCAN or might become so, and the hybrid hasn't tested any other charge. The valence-band top is the perfect cell's highest level, moved by r²SCAN's step from its k-point to the true top, and the gap of 4.9 eV is HSE06's by our DFT code.", "As the Fermi level rises through the gap, the defect's charge goes from +2 to 0, then −1. (+2/0) lies 1.78 eV above the valence-band top and 3.15 eV below the conduction-band bottom. It takes more than one electron at once (negative U), and there the charge +1 lies 0.52 eV higher. (0/−1) lies 4.38 eV above the valence-band top and 0.56 eV below the conduction-band bottom.", "Counting from the valence-band top, the study from r²SCAN+rVV10's energies, in the same gap, has (+2/0) at 1.63 eV; (0/−1) at 4.15 eV.", "At a charge of 0, one H atom nearby moves 1.0 Å towards the site, and then has 1 C at 1.10 Å, while 2 other H atoms move 0.8 to 0.9 Å towards the site. At a charge of −1, with one unpaired electron and 71% of the atoms' spin on one C, one H atom nearby moves 1.4 Å, and then has 1 C at 1.10 Å, while one other H atom moves 1.3 Å, and one H and one O have formed a bond of 1.04 Å. At a charge of +2, one C atom nearby moves 1.5 Å away from the site, and then has 2 O at 1.22 to 1.39 Å and 1 C at 1.47 Å.", "At a charge of +2, HSE06 leaves a force of 0.7 eV/Å, net of any in the perfect cell, on an atom, so that state might gain up to some tenths of an eV by relaxing.", "At a charge of +2 and 0 at least one starting structure didn't settle, or rearranged the whole cell, and is left out.", "HSE06 often makes so wide a gap too narrow, by a few tenths of an eV or, in the widest, by over 2 eV, so levels may lie further from one edge or both than is given, and one just inside the true gap may be missed.", "The remaining notes are on the crystal's structure and ground state.", "Its volume ends 7% smaller and its cell's b ends 7% shorter than in the measured structure from which it began. The calculation leaves out thermal and zero-point expansion."]}, "run_times": {"this_property": ["Our DFT code, r²SCAN single point (31 atoms, 30 k-points): 12 s on 4 vCPUs (AMD EPYC).", "Our DFT code, r²SCAN single point (31 atoms, 144 k-points): 13 s on 16 vCPUs (AMD EPYC).", "Our DFT code, r²SCAN single point with band energies, 2 runs (31 atoms, 30 k-points): 7 s (bands at 29 k-points) and 16 s (bands at 129 k-points) on 16 vCPUs (AMD EPYC).", "Our DFT code, HSE06 single point with band energies (31 atoms, 24 k-points, bands at 1 k-point): 2.2 min on 16 vCPUs (Intel Xeon).", "Our DFT code, r²SCAN single point with band energies (31 atoms, 72 k-points, bands at 4 k-points): 10 s on 16 vCPUs (Intel Xeon).", "Our DFT code, r²SCAN DFPT Γ-point phonons, permittivity and Born charges with their ground state (31 atoms, 30 k-points, further k-points of its own for the field's response): 81 s on 16 vCPUs (Intel Xeon).", "pydefect, finite-size charge corrections, 18 runs: 2 to 3 s each on 4 vCPUs, summing to 39 s.", "Its runs, timed or not, include those on the perfect crystal, and the semilocal search for the defect's structures."]}}